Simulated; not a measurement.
{"formula": "RbTeSe", "space_group": "C2", "property": "spin–orbit splittings at the band edges", "method": {"name": "r²SCAN with spin–orbit coupling", "program": "dft", "known_error": "In our tests on 11 semiconductors with no atom heavier than tellurium, r²SCAN's split-off energies were typically 5% under the measured ones (in Carrier and Wei, arXiv:cond-mat/0403409), while its gaps are usually too narrow, and its spin splittings have had only one test against measurement (Sakano et al., arXiv:1205.3005)."}, "notes": ["The bands, and so the gap, were made self-consistent with spin–orbit coupling, with no atom moved.", "The ground state's gap with the coupling is from another run, whose band edges were sought in another way.", "Coordinates of k are in the reciprocal axes of the conventional cell.", "The remaining notes are on the crystal's structure and ground state.", "Without spin–orbit coupling, a narrow gap in r²SCAN+rVV10 of a compound of Sb, Te, Hg or Tl can be too wide as well as too narrow."], "values": {"r²SCAN_gap_without_the_coupling_eV": 0.79, "r²SCAN_gap_with_the_coupling_eV": 0.75, "valence_top_at": "near k = (0, 0.12, 0.5)", "conduction_bottom_at": "near k = (1, 0.1, −0.5)", "valence_spin_splitting_meV": 43, "valence_spin_splitting_coefficient_α_eV_Å": 0.22, "conduction_spin_splitting_meV": 85, "conduction_spin_splitting_coefficient_α_eV_Å": 0.78}, "structure": {"cell": {"a": 8.397, "b": 7.547, "c": 7.651, "beta": 106.96}, "sites": [["Rb", "2a", 0, 0, 0], ["Rb", "2b", 0, 0.157, 0.5], ["Te", "4c", 0.0613, 0.5259, 0.1898], ["Se", "4c", 0.2131, 0.7881, 0.7191]], "relaxed_in": "r²SCAN+rVV10", "starting_structure": "a calculated one from the Alexandria database"}, "ground_state": {"method": "r²SCAN+rVV10", "program": "dft", "energy_above_hull_meV_per_atom": 73, "magnetic_order": "none"}, "notes_on_the_results": {"notes": ["Without the coupling, neither edge is a threefold level that lies clear of the other bands, so no split-off energy is given.", "Spins at the valence edge: the band's two branches lie 43 meV apart. The edge lies 0.104 Å⁻¹ from the zone-boundary point k = (0, 0, 0.5), where time reversal makes them meet, and 12 meV higher than the band there. Near that point they part by 2αk, with a linear coefficient α of 0.22 eV Å along [0 1 0], 0.17 roughly along [1 0 3], and next to nothing at right angles to both. The spins mix Rashba's pattern with a radial one. Their component along any one axis makes up at most 62% of their squared length, with each direction of k weighted by its splitting squared. Rashba's pattern makes up 18% of the spins' squared length, with the same weights.", "Spins at the conduction edge: the band's two branches lie 85 meV apart. The edge lies 0.087 Å⁻¹ from the zone-boundary point k = (1, 0, −0.5), where time reversal makes them meet, and 34 meV lower than the band there. Near that point they part by 2αk, with a linear coefficient α of 0.78 eV Å along [2 0 1], 0.59 along [0 1 0], and 0.21 at right angles to both. The edge's offset is partly in a direction with less splitting, and parts the levels only as 0.065 Å⁻¹ would at the largest α. The spins mix Rashba's pattern with a radial one. Their component along any one axis makes up at most 61% of their squared length, with each direction of k weighted by its splitting squared. Rashba's pattern makes up 48% of the spins' squared length, with the same weights.", "The remaining notes are on the crystal's structure and ground state.", "The crystal's relaxation began in space group P1 with 6 atoms in the primitive cell, and ended within 0.03 Å of the higher symmetry of space group C2."]}, "run_times": {"this_property": ["r²SCAN single point, 2 runs (6 atoms): 14 s (48 k-points) and 40 s (196 k-points) on 4 vCPUs (Intel Xeon).", "r²SCAN single point with band energies (6 atoms, 120 k-points, bands at 330 k-points): 18 s on 16 vCPUs (Intel Xeon).", "r²SCAN single point with band energies (6 atoms, 120 k-points, bands at 52 k-points): 35 s on 4 vCPUs (Intel Xeon).", "r²SCAN+SOC single point with band energies (6 atoms, 75 k-points, with a search for the band edges over many further k-points): 3.4 min on 16 vCPUs (Intel Xeon).", "Together these used 65 vCPU-minutes."]}}